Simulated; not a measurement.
{"formula": "Bi2Ir2O7", "space_group": "Fd-3m", "property": "dilute substitutional solute", "of": {"solute": "V"}, "method": {"name": "r²SCAN supercell, relaxed in a fixed cell and corrected for its strain", "program": "dft", "known_error": "In pure non-magnetic metals, plain r²SCAN missed 22 measured heats of solution by 0.13 eV on average and up to 0.5, 32 changes of volume by 0.6 Å³ and up to 3.8, with transition metals' the worst, and 18 bindings with a vacancy by 0.07 eV and up to 0.2, and all three heats at saturation were 0.3 to 0.7 eV too high; no compound was checked."}, "notes": ["One atom of V took the place of one of Ir or Bi or O in a supercell of 88 atoms that repeats every 10.3 Å, and the atoms were relaxed in the fixed cell. Each of four unlike sites was calculated.", "An element's sites are numbered in the order in which the structure lists them.", "The values leave out spin–orbit coupling."], "values": {"replaces": "Ir", "heat_of_solution_from_its_element_eV": -5.58, "chemical_potential_of_the_replaced_atom_for_that_heat_from_its_element_eV": -0.69, "heat_of_solution_at_saturation_eV": 1.02, "change_of_volume_Å3_per_solute_atom": 1.8}, "structure": {"origin_choice": 2, "cell": {"a": 10.333}, "sites": [["Bi", "16c", 0, 0, 0], ["Ir", "16d", 0.5, 0.5, 0.5], ["O", "8a", 0.125, 0.125, 0.125], ["O", "48f", 0.4191, 0.125, 0.125]], "relaxed_in": "r²SCAN", "starting_structure": "a calculated one from the Materials Project"}, "ground_state": {"method": "r²SCAN", "program": "dft", "energy_above_hull_meV_per_atom": 0, "magnetic_order": "none"}, "notes_on_the_results": {"notes": ["Its heat of solution on Ir is −5.58 eV, counted from bcc V (space group Im-3m), so dissolving it gives off heat. That is for the growth of the host that favours the solute most, with a chemical potential, counted from the element at 0 K, of −0.69 eV for Ir, in equilibrium with O₂ gas at 1000 K and 1 bar and solid Bi₂O₃ from the Materials Project. The heat would be −5.37 eV on Bi, 0.19 eV on O1 and 1.56 eV on O2, in the growth that favours each. So those differences needn't be site preferences. The V prefers the site of Ir to that of Bi by 0.26 eV where the host is grown poorest in Ir, the site of Ir to that of Bi by 0.17 eV where it is poorest in Bi, and the site of Ir to that of Bi by 0.09 eV where it is poorest in O. At saturation the heat on Ir is 1.02 eV, with chemical potentials, counted from the elements at 0 K, of −5.91 eV for V and 0.00 eV for Ir, in equilibrium with elemental Ir, solid IrO₂ from the Materials Project and solid Bi₄V₂O₁₁ from the Materials Project. The higher the heat at saturation, the less dissolves. A listed phase that wasn't calculated might raise a heat.", "With the V on Ir, relaxing moves the nearest atoms: 6 O by 0.02 to 0.15 Å inwards. The V ends 0.12 Å off the site, and as nearest neighbours has 6 O at 1.78 to 2.08 Å. By the cell's stress and the host's bulk modulus, each atom of V would swell the crystal by 1.8 Å³, or 14% of a mean atom's volume. The V has next to no moment.", "On Bi the V would change the volume by −3.9 Å³, ends 0.80 Å off the site, has a moment of 0.69 μB, and has 3 O at 1.68 to 1.86 Å. On O1 it would change the volume by +8.0 Å³, ends 2.65 Å off the site, has a moment of 0.68 μB, and has 3 O at 1.87 Å. On O2 it would change the volume by +14.9 Å³, ends 0.78 Å off the site, has next to no moment, and has 2 O at 1.73 to 1.99 Å.", "No site between the atoms was calculated. Each cell was relaxed again after the V had been pushed 0.3 Å off its place, so that no symmetry could hold it. That lowered the cell's energy by 0.13 eV for the lone V on Ir, 1.06 eV for the lone V on Bi, 8.75 eV for the lone V on O1 and 1.83 eV for the lone V on O2, and the results above are for those forms. A lower form may still have been missed. Zero-point motion and the entropy of vibrations are left out."]}, "run_times": {"this_property": ["Choice of a supercell: 1 s on 16 vCPUs (AMD EPYC).", "r²SCAN single point (22 atoms, 8×8×8 k-mesh): 7 s on 16 vCPUs (AMD EPYC).", "r²SCAN single point, 18 runs: from 7 s (22 atoms, 8×8×8 k-mesh) to 15 min (88 atoms, 128 k-points, spin-polarised) on 16 vCPUs (AMD EPYC), summing to 70 min.", "r²SCAN relaxation in a fixed cell, 26 runs (88 atoms, 3×3×3 k-mesh): from 30 s (4 steps) to 16 min (spin-polarised, 17 steps) on 16 vCPUs, summing to 2.0 h.", "Together these used 50 vCPU-hours.", "Its runs, timed or not, include those on the perfect crystal, but not any shared ones behind its elements' energies and its competing phases."]}}